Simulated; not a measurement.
{"formula": "KB5O7(OH)2", "space_group": "P2_1/c", "property": "spin–orbit splittings at the band edges", "method": {"name": "r²SCAN with spin–orbit coupling", "program": "dft", "known_error": "In our tests on 11 semiconductors with no atom heavier than tellurium, r²SCAN's split-off energies were typically 5% under the measured ones (in Carrier and Wei, arXiv:cond-mat/0403409), while its gaps are usually too narrow, and its spin splittings have had only one test against measurement (Sakano et al., arXiv:1205.3005)."}, "notes": ["The bands, and so the gap, were made self-consistent with spin–orbit coupling, with no atom moved.", "The crystal has an inversion, which with time reversal keeps every level twofold, so no band's spins are split.", "Coordinates of k are in the reciprocal axes of the conventional cell.", "The remaining notes are on the crystal's structure and ground state.", "The gap in r²SCAN is typically 20 to 30% too narrow, by our tests."], "values": {"r²SCAN_gap_without_the_coupling_eV": 6.56, "r²SCAN_gap_with_the_coupling_eV": 6.56, "valence_top_at": "zone-boundary point k = (0.5, 0, 0)", "conduction_bottom_at": "Γ", "valence_spin_splitting_meV": 0, "valence_spin_splitting_coefficient_α_eV_Å": 0, "conduction_spin_splitting_meV": 0, "conduction_spin_splitting_coefficient_α_eV_Å": 0}, "structure": {"cell": {"a": 7.676, "b": 9.05, "c": 12.277, "beta": 119.14}, "sites": [["K", "4e", 0.1517, 0.0761, 0.2654], ["H", "4e", 0.1929, 0.0895, 0.027], ["H", "4e", 0.4492, 0.5778, 0.6444], ["B", "4e", 0.0191, 0.7482, 0.536], ["B", "4e", 0.2587, 0.5634, 0.0751], ["B", "4e", 0.2785, 0.7028, 0.2533], ["B", "4e", 0.38, 0.6491, 0.4727], ["B", "4e", 0.4545, 0.1577, 0.5719], ["O", "4e", 0.0869, 0.7324, 0.6601], ["O", "4e", 0.0989, 0.6467, 0.9906], ["O", "4e", 0.1324, 0.1665, 0.0532], ["O", "4e", 0.2505, 0.6311, 0.3505], ["O", "4e", 0.3154, 0.0466, 0.5208], ["O", "4e", 0.3516, 0.5912, 0.198], ["O", "4e", 0.3572, 0.5623, 0.5565], ["O", "4e", 0.4242, 0.6748, 0.805], ["O", "4e", 0.4685, 0.2467, 0.4842]], "relaxed_in": "r²SCAN", "starting_structure": "a measured one from the Crystallography Open Database"}, "ground_state": {"method": "r²SCAN", "program": "dft", "energy_above_hull_meV_per_atom": 0, "magnetic_order": "none"}, "notes_on_the_results": {"notes": ["Without the coupling, neither edge is a threefold level that lies clear of the other bands, so no split-off energy is given."]}, "run_times": {"this_property": ["r²SCAN+SOC single point with band energies (68 atoms, 18 k-points, with a search for the band edges over many further k-points): 48 s on 16 vCPUs (AMD EPYC)."]}}